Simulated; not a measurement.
{"formula": "C7H6N4S3", "space_group": "P2_1", "property": "relaxed structure and formation energy", "method": {"name": "r²SCAN+rVV10", "program": "dft", "known_error": "On molecular and organic crystals with hydrogen in our tests, none with a Hubbard U, it put 14 formation energies 0.1 eV per atom below their measured enthalpies, and made volumes 5% too small, on average. Its competing phases and elements may have used any of our builds. Put on one zero, their energies agreed within 0.13 meV per atom in nine of ten, but about one magnetic run in fifty ended in another state."}, "notes": ["The hull is built from a list of measured and predicted phases of these elements, in the same method. Most of those were relaxed by a learned potential and then loosely by DFT, which in a few left the potential's cell as it was.", "The formation energy leaves out zero-point energy, which matters with so much hydrogen.", "The cohesive energy is relative to free atoms, and not to free molecules.", "An organic compound can lie far above the hull and still keep, since its bonds change only over high barriers.", "The groups are judged by their atoms' distances, and leave out bonds to metals.", "A label such as C1 counts that element's sites, in the structure's order.", "The formation energy is relative to graphite, H₂ molecules, N₂ molecules and orthorhombic S₈.", "Our list of phases has no other structure of this formula, so none was compared."], "caution": "Some of these results are doubtful; see the notes after them.", "structure": {"cell": {"a": 3.782, "b": 7.299, "c": 16.19, "beta": 91.81}, "sites": [["C", "2a", 0.0287, 0, 0.4439], ["C", "2a", 0.0893, 0.9387, 0.1826], ["C", "2a", 0.1854, 0.0966, 0.3011], ["C", "2a", 0.2453, 0.0739, 0.1278], ["C", "2a", 0.3429, 0.2527, 0.2692], ["C", "2a", 0.4174, 0.3671, 0.3371], ["C", "2a", 0.426, 0.0536, 0.6628], ["H", "2a", -0.1339, 0.0779, 0.4856], ["H", "2a", 0.2385, 0.9295, 0.4792], ["H", "2a", 0.1981, 0.0598, 0.7025], ["H", "2a", 0.1352, 0.3996, 0.589], ["H", "2a", 0.3386, 0.0923, 0.6005], ["H", "2a", 0.3837, 0.6565, 0.3144], ["N", "2a", 0.0587, 0.9445, 0.2621], ["N", "2a", 0.1729, 0.123, 0.3837], ["N", "2a", 0.2507, 0.0437, 0.0488], ["N", "2a", 0.313, 0.286, 0.4066], ["S", "2a", 0.0788, 0.2486, 0.8727], ["S", "2a", 0.0793, 0.8515, 0.0139], ["S", "2a", 0.4194, 0.282, 0.165]], "relaxed_in": "r²SCAN+rVV10", "before_relaxation": {"source": "a measured one from the Crystallography Open Database", "space_group": "P2_1", "cell": {"a": 3.838, "b": 7.361, "c": 16.283, "beta": 92.32}, "sites": [["C", "2a", 0.0361, 0, 0.443], ["C", "2a", 0.1002, 0.9382, 0.183], ["C", "2a", 0.1985, 0.0964, 0.3003], ["C", "2a", 0.2531, 0.0762, 0.1281], ["C", "2a", 0.3509, 0.2529, 0.2695], ["C", "2a", 0.42, 0.3653, 0.3367], ["C", "2a", 0.4325, 0.0521, 0.6619], ["H", "2a", 0.0593, 0.0541, 0.4966], ["H", "2a", 0.1594, 0.8865, 0.4431], ["H", "2a", 0.2047, 0.0503, 0.6842], ["H", "2a", 0.206, 0.4792, 0.5708], ["H", "2a", 0.4157, 0.0955, 0.6063], ["H", "2a", 0.4181, 0.6311, 0.3056], ["N", "2a", 0.0733, 0.9427, 0.2615], ["N", "2a", 0.1818, 0.1219, 0.3827], ["N", "2a", 0.2549, 0.0495, 0.0503], ["N", "2a", 0.315, 0.2844, 0.4063], ["S", "2a", 0.0683, 0.2541, 0.8734], ["S", "2a", 0.082, 0.8578, 0.0145], ["S", "2a", 0.4314, 0.2817, 0.1661]]}}, "values": {"formation_energy_eV_per_atom": 0.093, "energy_above_hull_meV_per_atom": 266, "cohesive_energy_eV_per_atom": 4.73, "band_gap_eV": 1.21, "gap_is_direct": true, "least_direct_gap_eV": 1.21, "density_g_per_cm3": 1.8, "volume_Å3_per_atom": 11.17, "magnetic_order": "none", "covalent_groups_of_non_metals_per_formula_unit": {"C7H6N4S3": 1}, "dimensions_of_bonding": 0, "is_polar": true, "nearest_neighbours_Å": {"C–H": 1.09, "C–N": 1.3, "N–N": 1.35, "C–C": 1.39, "N–S": 1.64, "C–S": 1.73}, "neighbours": {"C1": "3 H at 1.09 Å and 1 N at 1.44 Å", "C2 and C4": "1 N at 1.30 Å, 1 C at 1.46 Å (N–C–C 120 to 129°) and 1 S at 1.75 to 1.76 Å", "C3": "2 N at 1.35 and 1.36 Å and 1 C at 1.39 Å", "C5": "2 C at 1.39 and 1.40 Å (106° apart) and 1 S at 1.73 Å", "C6": "1 N at 1.34 Å and 2 C at 1.40 and 1.48 Å", "C7": "3 H (2 at 1.09 and 1 at 1.10 Å) and 1 C at 1.48 Å", "H1, H2, H3, H4, H5 and H6": "1 C at 1.09 to 1.10 Å", "N1": "2 C at 1.30 and 1.36 Å (117° apart)", "N2": "1 N at 1.35 Å and 2 C at 1.35 and 1.44 Å", "N3": "1 C at 1.30 Å and 1 S at 1.64 Å (C–N–S 118°)", "N4": "1 C at 1.34 Å and 1 N at 1.35 Å (C–N–N 106°)", "S1": "1 C at 1.76 Å and 1 S at 2.09 Å (C–S–S 93°)", "S2": "1 N at 1.64 Å and 1 S at 2.09 Å (N–S–S 97°)", "S3": "2 C at 1.73 and 1.75 Å (99° apart)"}, "lowest_mixture_of_other_formulas": [{"formula": "(NH4)2S5", "space_group": "P2_1/c", "share_of_atoms": 0.45, "formation_energy_eV_per_atom": -0.3, "structure_is_from": "the Materials Project"}, {"formula": "C", "share_of_atoms": 0.32}, {"formula": "C3H6N6", "space_group": "P2_1/c", "share_of_atoms": 0.15, "formation_energy_eV_per_atom": -0.23}, {"formula": "N2", "space_group": "P4_2/mnm", "share_of_atoms": 0.08, "formation_energy_eV_per_atom": -0.047, "structure_is_from": "the Materials Project"}], "energy_above_that_mixture_meV_per_atom": 266}, "measured": ["Measured at 100 K: a = 3.838 Å, b = 7.361 Å, c = 16.283 Å and β = 92.32° (Koyioni et al., The Journal of organic chemistry, 2014; COD 4029989). The relaxed volume is 2.8% smaller. In the measured cell, the relaxed fractional coordinates put every atom but H within 0.06 Å of its measured place, and every H within 0.78 Å. A measured place of H is often rough, above all where it was found with X-rays, which hardly see H and put it too near the atom that it is bonded to.", "Measured: volume 11.49 Å³/atom (100 K, diffraction)."], "notes_on_the_results": {"notes": ["DFT reaches this structure both by itself and after a learned potential has taken the relaxation's first steps. No distortion of lower symmetry was looked for, except any that an order of spins or orbitals brings, so the crystal may be unstable against one.", "The strongest bonds, judged by their lengths, form separate C₇H₆N₄S₃ groups, and the shortest contact between those is H–H at 2.32 Å. Between atoms other than H it is N–S at 2.75 Å.", "No moments survive from a start with parallel spins.", "The band gap is direct, at a point near k = (0, 0.24, 0.5). The valence bands are as high at a point near k = (0, 0.27, 0), to within 0.01 eV. Here k is in the reciprocal axes of the conventional cell.", "In our tests on crystals of molecules, so narrow a gap in r²SCAN+rVV10 was typically 25 to 40% narrower than HSE06's, which may itself be too narrow."]}, "run_times": {"relaxation_and_ground_state": ["The learned potential PET-MAD, first guess at the structure, which DFT may not use (40 atoms): 46 s on 4 vCPUs (AMD EPYC).", "r²SCAN+rVV10 single point, 2 runs (40 atoms, 20 k-points, spin-polarised): 13 s each on 16 vCPUs (AMD EPYC).", "r²SCAN+rVV10 relaxation, 6 runs (40 atoms): from 10 s (20 k-points, 2 steps) to 48 s (20 k-points, 21 steps) on 16 vCPUs (AMD EPYC), summing to 2.5 min.", "r²SCAN+rVV10 single point with band energies, 3 runs (40 atoms, 20 k-points): from 10 s (bands at 8 k-points) to 21 s (bands at 58 k-points) on 16 vCPUs (AMD EPYC), summing to 48 s.", "Together these used 63 vCPU-minutes."]}}